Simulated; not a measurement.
{"formula": "Mg2Cr3VS8", "space_group": "R-3m", "property": "effective masses", "method": {"name": "r²SCAN without spin–orbit coupling or phonons, as the bare bands' conductivity masses, averaged over each edge's carriers at 300 K", "program": "The DFT code and BoltzTraP2 26.3.1", "known_error": "We have no test on magnets, whose masses depend strongly on the functional."}, "notes": ["A carrier's mass is the harmonic mean over directions.", "The distance to the next band is the least at one k-point, among the states within 0.1 eV of the edge.", "The masses are averaged over magnetic domains.", "A density-of-states mass is that of one band with both spins which would hold as many carriers.", "The moments are held in their order, which a real crystal may have lost at 300 K. Another order, even of nearly the same energy, can halve or double a heavy mass.", "Coordinates of k are in the reciprocal axes of the conventional cell.", "The remaining notes are on the crystal's structure and ground state.", "r²SCAN can choose the wrong magnetic order, or give one to a crystal that really has none."], "caution": "Some of these results are doubtful; see the notes after them.", "values": {"electron_mass_mₑ": 2.1, "electron_masses_by_direction_mₑ": {"in the ab plane": 3.6, "along c": 1.2}, "electron_density_of_states_mass_mₑ": 1.7, "effective_density_of_conduction_states_at_300_K_per_cm3": 5.8e+19, "conduction_bottom_at": "Γ", "distance_to_the_next_conduction_band_of_its_spin_eV": 1.14, "distance_to_the_conduction_bottom_of_the_other_spin_eV": 0.67, "hole_mass_mₑ": 2.3, "hole_masses_by_direction_mₑ": {"in the ab plane": 3.3, "along c": 1.4}, "hole_density_of_states_mass_mₑ": 1.6, "effective_density_of_valence_states_at_300_K_per_cm3": 5e+19, "valence_top_at": "zone-boundary point k = (0, 0.5, 1)", "distance_to_the_next_valence_band_of_its_spin_eV": 0.23, "distance_to_the_valence_top_of_the_other_spin_eV": 0.77}, "structure": {"cell": {"a": 7.219, "c": 17.659}, "sites": [["Mg", "6c", 0, 0, 0.3754], ["Cr", "9d", 0.5, 0, 0.5], ["V", "3a", 0, 0, 0], ["S", "6c", 0, 0, 0.2375], ["S", "18h", 0.1509, 0.8491, 0.0883]], "relaxed_in": "r²SCAN", "starting_structure": "a calculated one from the Materials Project"}, "ground_state": {"method": "r²SCAN", "program": "dft", "energy_above_hull_meV_per_atom": 19, "magnetic_order": "ferromagnetic", "kind_of_order_is_decided_in_this_method": false}, "notes_on_the_results": {"notes": ["HSE06 puts the valence top at Γ, so the holes' masses may differ from these.", "The gap of these bands, 0.35 eV, is well under HSE06's, 2.04, but HSE06 can overstate the gaps of such compounds, so either may be the nearer.", "The real crystal may be a metal, without these band edges.", "The remaining notes are on the crystal's structure and ground state.", "The magnetic order is undecided, since an order that lay near or below parallel spins in rougher runs has no final run on this structure.", "A distortion to a lower symmetry strains the crystal by up to 0.6% and shifts atoms by up to 0.02 Å, which is averaged out in the structure that is given.", "Without a U, the gap in r²SCAN of a compound with moments on an open d shell can be several times too narrow."]}, "run_times": {"this_property": ["r²SCAN single point with band energies, 5 runs (14 atoms, 144 k-points, spin-polarised): from 39 s (bands at 58 k-points) to 1.9 min (bands at 296 k-points) on 16 vCPUs (AMD EPYC), summing to 6.5 min.", "BoltzTraP2, band interpolation and Boltzmann transport (14 atoms, 3 bands, 579 irreducible k-points): 5 s on 4 vCPUs (Intel Xeon).", "Together these used 1.7 vCPU-hours."]}}